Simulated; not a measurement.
{"formula": "C2H10Cl2N2", "space_group": "P2_1/c", "property": "band gap", "method": {"name": "HSE06, without phonons or spin–orbit coupling, but for the values that name the coupling", "program": "dft", "known_error": "In our tests on crystals of molecules or rare-gas atoms, HSE06's gap was 2 to 4.6 eV narrower than our G₀W₀'s and 3.8 narrower than one measured band gap, though 0.3 above one edge of absorption."}, "notes": ["HSE06's band edges were sought on its k-mesh, at points where the ground state's bands lie at or near their edges, and where its own levels pointed to a narrower gap. So a place that symmetry doesn't fix is usually taken from those bands, and is only rough.", "Coordinates of k are in the reciprocal axes of the conventional cell."], "values": {"band_gap_eV": 6.82, "gap_type": "indirect", "valence_top_at": "zone-boundary point k = (0.5, 0, 0)", "conduction_bottom_at": "near k = (0, 0.25, 0)", "least_direct_gap_eV": 7.04, "least_direct_gap_at": "near k = (0, 0.22, 0)", "band_gap_with_spin_orbit_eV": 6.81}, "structure": {"cell": {"a": 4.311, "b": 6.834, "c": 9.914, "beta": 90.92}, "sites": [["C", "4e", 0.1156, 0.0764, 0.0242], ["H", "4e", 0.1064, 0.1489, 0.6166], ["H", "4e", 0.1818, 0.7028, 0.3346], ["H", "4e", 0.195, 0.6893, 0.9887], ["H", "4e", 0.2525, 0.132, 0.9407], ["H", "4e", 0.2689, 0.0174, 0.1029], ["N", "4e", 0.0505, 0.7452, 0.417], ["Cl", "4e", 0.4191, 0.5801, 0.1705]], "relaxed_in": "r²SCAN+rVV10", "starting_structure": "a measured one from the Crystallography Open Database"}, "ground_state": {"method": "r²SCAN+rVV10", "program": "dft", "energy_above_hull_meV_per_atom": 80, "band_gap_eV": 5.87, "magnetic_order": "none"}, "notes_on_the_results": {"notes": ["The gap with spin–orbit coupling is HSE06's, less the 0.01 eV that the coupling takes from the gap in r²SCAN on this structure."]}, "run_times": {"this_property": ["HSE06 single point with band energies (32 atoms, 24 k-points, bands at 7 k-points): 17 s on 16 vCPUs (AMD EPYC).", "r²SCAN single point (32 atoms, 36 k-points): 7 s on 4 vCPUs (AMD EPYC).", "r²SCAN single point (32 atoms, 126 k-points): 9 s on 16 vCPUs (AMD EPYC).", "r²SCAN single point with band energies, 2 runs (32 atoms, 36 k-points): 6 s (bands at 25 k-points) and 11 s (bands at 90 k-points) on 16 vCPUs (AMD EPYC).", "r²SCAN+SOC single point with band energies (32 atoms, 36 k-points, with a search for the band edges over many further k-points): 9 s on 16 vCPUs (AMD EPYC).", "Together these used 14 vCPU-minutes.", "Of these, the runs added for a study of the band edges with spin–orbit coupling (methods run: r²SCAN, r²SCAN+SOC) used 9.8 vCPU-minutes.", "A calculation may also rest on runs that weren't added for it."]}}